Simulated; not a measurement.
{"property": "binding energies and charge levels of a defect pair", "host": "zinc-blende ZnS", "formula": "ZnS", "space_group": "F-43m", "defect": "Na on a site of Zn next to a vacancy of Zn", "symbol": "Na_Zn–v_Zn", "method": "The defects' values and the gaps are calculated by DFT, and not measured. The main ones are the hybrid HSE06's, with r²SCAN's beside them where those were obtained. The program is the DFT code (and for some runs version 0.2.0), a plane-wave PAW code, at 420 eV, with one mean-value k-point in each supercell. In every functional the cell is held at r²SCAN's lattice, and the host's sites and the distances between them are r²SCAN's. At each charge r²SCAN relaxed many starts in the small cell (sites, bonds made or broken, spins and random moves), and the best of those in the main cell. HSE06 then relaxed the best few at the charges that might be stable, with further starts where a carrier might settle on one atom. Charged cells have Kumagai and Oba's correction (Phys. Rev. B 89, 195205), by our own code, with the static permittivity. Band edges are the perfect crystal's in the same functional, a hybrid's from a coarse mesh plus r²SCAN's change to a fine one, and they aren't shifted to the measured gap. As a check of the size, r²SCAN's lowest structures were relaxed again in the large cell. There is no spin–orbit coupling, dispersion term or vibrational energy. Each run's spin is collinear and fixed. Open shells with no net spin were tried only on dangling bonds in a covalent crystal, or where some moments had turned over by themselves. Holes on separate anions were mostly tried only with parallel spins, so their net spin is undecided.", "known_error": "Against 60 measured levels of pairs, most of them in Si and none a deep one in an oxide, this method's HSE06 missed by 0.09 eV on average and by at most 0.42, so close levels or spins may be in the wrong order, and 14 of the 60 came out metastable or at or beyond a band's edge. Against 18 measured binding energies HSE06 missed by 0.21 eV on average and by at most 0.74, nearly always binding too strongly. Other functionals' values weren't checked against measurements. Levels in wide-gap oxides and nitrides are probably less sure, since they move with the share of exact exchange. The large cell moved about 95% of r²SCAN's levels and bindings by 0.09 eV or less, though it tends to move a layered host's further. Searching 61 defects again, with three times the random moves, found a lower state in HSE06 for 5 of them, by 0.2 to 0.5 eV, and at 7 of 183 stable charges.", "definitions": "The two parts are nearest neighbours of their kinds of site, and an interstitial lies beside its partner or on an atom beside it. A binding energy is the separate parts' energy less the pair's, so it's positive where they attract. At a fixed charge the parts share it in the cheapest way that their counted states allow, which may leave a hole (h⁺) or an electron (e⁻) to the crystal. At a given Fermi level each has its own stable charge, and electrons come and go at that level. A neutral defect is the lowest of its neutral state and its charged ones with their carriers given to the crystal, at the band's edge or self-trapped. Each charge has the lowest sites, shape and spin that were found for it, so a level may join states on unlike sites. Levels are thermodynamic. Stable charges, structures and unlabelled values are HSE06's. A level at or just beyond an edge is of a localised state, and may lie inside the real gap, above all where HSE06's is too narrow. Another functional's values are for the same charges, from its own valence band, and may lie outside its own gap. They're left out where no such state was obtained in it, or its lowest isn't counted. A state isn't counted if a carrier has over 30% of its weight spread on the far half of the atoms, so shallow, hydrogen-like levels are missing, and such a donor or acceptor shows as charged across the gap. Nor is one in which the host breaks down at an extreme charge, by joining its anions with more holes than the parts bring or by further atoms leaving their sites, though most that have a milder charge's shape do count, as do most pairs with v_O at +2. Such states weren't searched in full. A state's energy is its cell's less the perfect cell's, with its electrons exchanged at the valence band's top and no reservoir for its atoms. Its nearest atoms are in Å from its middle. An atom's moment is the spin in its share of the cell, which can be a neighbour's dangling bond's. A small v is a vacancy.", "notes_with_values_in_HSE06_unless_they_name_another_method": ["Some of these results are doubtful; see the notes after them."], "band_gap_eV": {"HSE06": 3.37, "r2SCAN": 2.7}, "binding_energies": {"at_fixed_charge": [{"reaction": "Na_Zn(-1) + v_Zn(+1) → Na_Zn–v_Zn(0)", "binding_eV": {"HSE06": 1.2, "r2SCAN": 1.16, "r2SCAN_in_the_large_cell": 1.13}}, {"reaction": "Na_Zn(-1) + v_Zn(0) → Na_Zn–v_Zn(-1)", "binding_eV": {"HSE06": 0.93, "r2SCAN": 0.8, "r2SCAN_in_the_large_cell": 0.82}}, {"reaction": "Na_Zn(-1) + v_Zn(-2) → Na_Zn–v_Zn(-3)", "binding_eV": {"HSE06": -0.92, "r2SCAN": -0.91, "r2SCAN_in_the_large_cell": -0.92}}], "by_fermi_level_in_HSE06": [{"fermi_level": "the valence band's top", "reaction": "Na_Zn(-1) + v_Zn(+1) → Na_Zn–v_Zn(0)", "doubt": "Undecided, since in HSE06 it would move by +0.8 eV with the rearranged states that aren't counted.", "binding_eV": {"HSE06": 1.2}}, {"fermi_level": "mid-gap", "reaction": "Na_Zn(-1) + v_Zn(-2) → Na_Zn–v_Zn(-1) + 2 e⁻", "binding_eV": {"HSE06": -0.58}}, {"fermi_level": "the conduction band's bottom", "reaction": "Na_Zn(-1) + v_Zn(-2) → Na_Zn–v_Zn(-3)", "binding_eV": {"HSE06": -0.92}}], "between_neutral_defects_in_HSE06": {"binding_eV": {"HSE06": 1.36}, "with_their_carriers_in_the_crystal": ["Na_Zn(-1)"]}, "further_apart_in_r2SCAN": {"charge": -3, "about": "Some pairings beyond nearest neighbours, on the nearest pair's kinds of site, each relaxed once at its spin, with no search. A negative energy means that it's bound more strongly.", "pairings": [{"sites_apart_Å": 5.39, "energy_above_the_nearest_pair_eV": {"r2SCAN": -0.32}}]}}, "stable_charges_in_HSE06": [0, -1, -3], "charge_transition_levels": [{"transition": "(0/-1)", "above_valence_band_eV": {"HSE06": 0.43, "r2SCAN": 0.24, "r2SCAN_in_the_large_cell": 0.22}, "below_conduction_band_in_HSE06_eV": 2.94}, {"transition": "(-1/-3)", "above_valence_band_eV": {"HSE06": 1.86, "r2SCAN": 1.29, "r2SCAN_in_the_large_cell": 1.29}, "below_conduction_band_in_HSE06_eV": 1.51}], "levels_of_metastable_charges_between": [{"transition": "(-1/-2)", "above_valence_band_eV": {"HSE06": 1.89, "r2SCAN": 1.19, "r2SCAN_in_the_large_cell": 1.18}, "below_conduction_band_in_HSE06_eV": 1.49}, {"transition": "(-2/-3)", "above_valence_band_eV": {"HSE06": 1.83, "r2SCAN": 1.39, "r2SCAN_in_the_large_cell": 1.39}, "below_conduction_band_in_HSE06_eV": 1.54}], "parts_alone": {"Na_Zn": {"stable_charges_in_HSE06": [-1], "charge_transition_levels": []}, "v_Zn": {"stable_charges_in_HSE06": [1, 0, -2], "charge_transition_levels": [{"transition": "(+1/0)", "above_valence_band_eV": {"HSE06": 0.16, "r2SCAN": -0.13, "r2SCAN_in_the_large_cell": -0.1}, "below_conduction_band_in_HSE06_eV": 3.22}, {"transition": "(0/-2)", "above_valence_band_eV": {"HSE06": 0.94, "r2SCAN": 0.44, "r2SCAN_in_the_large_cell": 0.42}, "below_conduction_band_in_HSE06_eV": 2.44}], "levels_of_metastable_charges_between": [{"transition": "(0/-1)", "above_valence_band_eV": {"HSE06": 1.0, "r2SCAN": 0.26, "r2SCAN_in_the_large_cell": 0.25}, "below_conduction_band_in_HSE06_eV": 2.38}, {"transition": "(-1/-2)", "above_valence_band_eV": {"HSE06": 0.87, "r2SCAN": 0.61, "r2SCAN_in_the_large_cell": 0.6}, "below_conduction_band_in_HSE06_eV": 2.5}]}}, "states": [{"method": "HSE06", "charge": 1, "stable_for_fermi_levels_eV": null, "net_spin_μB": 2, "structure": "One S lies between the sites, with 2 S at 2.02 to 2.56 Å. One Na lies 0.74 Å from a 4-fold site of Zn, with 3 S at 2.60 to 2.68 Å. A 4-fold site of Zn is empty, 1.25 Å from the S and 3.91 Å from the Na. A 4-fold site of S is empty, 4.92 Å from the S and 1.61 Å from the Na. The two empty sites are 4.47 Å apart. Those two atoms are 4.01 Å apart. Its largest moments, in μB, are 0.89 on S, 0.33 on S, 0.27 on S and 0.24 on S.", "energy_eV": {"HSE06": 5157.719}, "of_which_Kumagai_Oba_correction_eV": 0.058}, {"method": "HSE06", "charge": 0, "stable_for_fermi_levels_eV": [0.0, 0.43], "net_spin_μB": 1, "structure": "One S lies between the sites, with 1 S at 2.07 Å, 1 Zn at 2.67 Å and 1 Na at 2.84 Å. One Na lies 0.63 Å from a 4-fold site of Zn, with 4 S at 2.60 to 2.84 Å. A 4-fold site of S is empty, 1.73 Å from the S and 1.72 Å from the Na. A 4-fold site of Zn is empty, 1.15 Å from the S and 3.26 Å from the Na. The two empty sites are 2.33 Å apart. Those two atoms are 2.84 Å apart. Its largest moments, in μB, are 0.41 on S and 0.39 on S.", "energy_eV": {"HSE06": 5157.059}, "of_which_Kumagai_Oba_correction_eV": 0, "nearest_atoms": ["S 1.05 -0.16 -0.03", "Na -1.48 1.09 0.28", "S 2.15 0.36 1.64", "S -0.43 -2.46 1.89", "S 2.26 -2.46 -0.83", "Zn 1.27 1.58 -2.05", "S -3.20 0.12 1.96", "S -0.46 2.96 1.86", "S -3.15 2.87 -0.80", "Zn -2.18 -1.50 -2.46"], "next_state_found": {"method": "HSE06", "higher_by_eV": {"HSE06": 0.09}, "net_spin_μB": 1, "structure": "One Na lies between the sites, with 6 S at 2.59 to 3.32 Å and 2 Zn at 2.91 Å. A 4-fold site of Zn is empty, 1.96 Å from the Na. A 4-fold site of Zn is empty, 2.08 Å from the Na. The two empty sites are 3.81 Å apart. Of the host's other atoms, these have drawn together: S–S from 3.81 to 2.09 Å. Of the host's other atoms, these have drawn apart: Zn–S from 2.33 to 3.57 Å. Its largest moments, in μB, are 0.58 on S."}}, {"method": "HSE06", "charge": -1, "stable_for_fermi_levels_eV": [0.43, 1.86], "net_spin_μB": 0, "structure": "One Na lies between the sites, with 5 S at 2.60 to 2.88 Å and 2 Zn at 2.97 Å. A 4-fold site of Zn is empty, 1.81 Å from the Na. A 4-fold site of Zn is empty, 2.20 Å from the Na. The two empty sites are 3.81 Å apart. Of the host's other atoms, these have drawn together: S–S from 3.81 to 2.09 Å. Of the host's other atoms, these have drawn apart: Zn–S from 2.33 to 3.58 Å.", "energy_eV": {"HSE06": 5157.493}, "of_which_Kumagai_Oba_correction_eV": 0.228, "nearest_atoms": ["Na 0.41 0.10 -0.10", "S -1.76 -2.17 2.17", "S -1.93 -0.70 0.70", "S -1.47 2.52 -2.52", "S 1.16 -2.68 0.02", "S 1.16 -0.02 2.68", "S 1.19 -0.11 -2.65", "S 1.19 2.65 0.11", "Zn 2.56 1.40 1.50", "Zn 2.56 -1.50 -1.40"], "next_state_found": {"method": "HSE06", "higher_by_eV": {"HSE06": 0.69}, "net_spin_μB": 0, "structure": "One S lies between the sites, with 1 S at 2.09 Å, 1 Zn at 2.38 Å and 1 Na at 2.65 Å. One Na lies 0.40 Å from a 4-fold site of Zn, with 4 S at 2.58 to 2.65 Å. A 4-fold site of S is empty, 1.43 Å from the S and 1.94 Å from the Na. A 4-fold site of Zn is empty, 1.36 Å from the S and 3.45 Å from the Na. The two empty sites are 2.33 Å apart. Those two atoms are 2.65 Å apart."}}, {"method": "HSE06", "charge": -2, "stable_for_fermi_levels_eV": null, "net_spin_μB": 1, "structure": "One Na lies 0.43 Å from a 4-fold site of Zn, with 4 S at 2.58 to 2.67 Å. A 4-fold site of Zn is empty, 3.39 Å from the Na. Its largest moments, in μB, are 0.51 on S and 0.30 on S.", "energy_eV": {"HSE06": 5159.379}, "of_which_Kumagai_Oba_correction_eV": 0.71}, {"method": "HSE06", "charge": -3, "stable_for_fermi_levels_eV": [1.86, 3.37], "net_spin_μB": 0, "structure": "One Na lies on a 4-fold site of Zn, with 4 S at 2.51 to 2.61 Å. A 4-fold site of Zn is empty, 3.60 Å from the Na.", "energy_eV": {"HSE06": 5161.211}, "of_which_Kumagai_Oba_correction_eV": 1.5, "nearest_atoms": ["Na -1.27 -0.02 1.27", "S 0.21 -1.41 -0.21", "S -0.03 1.33 -2.56", "S 2.56 1.33 0.03", "S 2.60 -1.27 -2.60", "S 0.04 1.50 2.88", "S -2.88 1.50 -0.04", "S -2.84 -1.40 2.85"], "next_state_found": {"method": "HSE06", "higher_by_eV": {"HSE06": 0.2}, "net_spin_μB": 0, "structure": "One Na lies between the sites, with 5 S at 2.46 to 2.83 Å and 2 Zn at 2.91 Å. A 4-fold site of Zn is empty, 2.19 Å from the Na. A 4-fold site of Zn is empty, 1.91 Å from the Na. The two empty sites are 3.81 Å apart."}}], "search": {"charges_tried": [-5, -4, -3, -2, -1, 0, 1], "r2SCAN_relaxations_in_the_small_cell": 437, "r2SCAN_relaxations_in_the_main_cell": 50, "HSE06_relaxations": 30}, "host_crystal": {"lattice": "relaxed in r²SCAN", "primitive_cell_Å": ["2.6945 -2.6945 0.0000", "-2.6945 0.0000 -2.6945", "2.6945 2.6945 0.0000"], "atoms_Å": ["Zn 0.0000 0.0000 0.0000", "S 1.3472 -1.3472 -1.3472"], "static_permittivity_in_r2SCAN_xx_yy_zz": [8.5, 8.5, 8.5], "supercells": {"small": {"atoms": 64, "nearest_image_Å": 10.8}, "main": {"atoms": 216, "nearest_image_Å": 16.2, "matrix": [[-3, 0, 3], [-3, 0, -3], [-3, -6, -3]], "k_point": [0.23, -0.23, -0.25]}, "large": {"atoms": 512, "nearest_image_Å": 21.6}}}, "notes_on_the_results": {"notes_with_values_in_HSE06_unless_they_name_another_method": ["Na_Zn–v_Zn(0) has more of the host's atoms off their sites than at -3, so its further carriers may be held by the rearranged host as much as by the defect.", "In r²SCAN, at some Fermi levels, the atoms of Na_Zn–v_Zn are lower as another defect of charge +1, which isn't counted. There: One S lies 0.93 Å from a 4-fold site of Zn, with 2 S at 2.09 to 2.11 Å. One Na lies 0.71 Å from a 4-fold site of Zn, with 4 S at 2.62 to 3.26 Å. A 4-fold site of S is empty, 2.14 Å from the S and 1.65 Å from the Na. Those two atoms are 3.26 Å apart.", "Na_Zn–v_Zn(+1) has a state in which atoms of the host have joined or left their sites to take the further holes, which isn't counted. It would lie under the less positive charges for a Fermi level below 0.64 eV.", "Na_Zn(0) has a state whose carrier is too diffuse for this cell (35% of it is on the far half of the atoms), which isn't counted. As the cell gives it, it would be stable by up to 0.18 eV, so a level near that band may be missing.", "v_Zn(+1) has more bonds between the host's anions than at -2, so its further holes may be held by the rearranged host as much as by the defect."]}, "run_times": ["search of many r²SCAN relaxations, four at a time, in the small cell, 12 runs (63 to 64 atoms): 728 to 1,787 s each on 16 vCPUs (AMD EPYC).", "r²SCAN relaxation, in the main cell, 52 runs: 4 to 13 s each on one H100.", "HSE06 band edges, in the primitive cell (2 atoms): 10 s on 32 vCPUs (AMD EPYC).", "r²SCAN band edges, in the primitive cell, 2 runs (2 atoms): 5 to 21 s each on 32 vCPUs (AMD EPYC).", "HSE06 relaxation, in the main cell, 31 runs: 10 to 51 s each on one H100.", "r²SCAN relaxation, in the large cell, 5 runs: 10 to 28 s each on one H100."]}